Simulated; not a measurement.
{"formula": "CaSc2O4", "space_group": "Cmcm", "property": "point defect", "of": {"defect": "Sc on Ca's site"}, "method": {"name": "DD-RSH-CAM supercell at one k-point, with the atoms held where r²SCAN left them after a search in PBEsol, and corrected for its size", "program": "VASP 6.6.1, with our DFT code for the band gap and the permittivities, and pydefect 0.10.1 for the correction"}, "notes": ["Charges from +1 to −1 were calculated, in a supercell of 98 atoms whose images lie 10.3 Å apart. There, at one mean-value k-point, away from Γ, VASP relaxed ten defect structures with PBEsol, and then, with r²SCAN, the best at each charge that the defect held. A relaxation stops, often at its first step in the second functional, once it is predicted to gain under 4 meV more in the first or 8 meV in the second, and that gain is counted. One that runs out of steps may have up to 50 meV left. The size correction (after Kumagai and Oba) uses a static permittivity of 18 to 23 by axis.", "Only the nearest neighbours are listed, so longer bonds may be left out.", "The remaining notes are on the crystal's structure and ground state.", "The gap in r²SCAN is typically 20 to 30% too narrow, by our tests."], "caution": "Some of these results are doubtful; see the notes after them.", "structure": {"cell": {"a": 3.111, "b": 10.277, "c": 10.363}, "sites": [["Ca", "4c", 0, 0.1121, 0.25], ["Sc", "8f", 0, 0.3663, 0.0724], ["O", "4a", 0, 0, 0], ["O", "4c", 0, 0.4505, 0.25], ["O", "8f", 0, 0.2657, 0.61]], "relaxed_in": "r²SCAN", "starting_structure": "a calculated one from the Alexandria database"}, "values": {"host_band_gap_eV": 5.91, "stable_charges": [1, 0], "transition_levels": [{"charges": "+1/0", "above_valence_band_eV": 5.88, "below_conduction_band_eV": 0.03, "kind": "shallow donor"}]}, "ground_state": {"method": "r²SCAN", "program": "our DFT code", "energy_above_hull_meV_per_atom": 16, "magnetic_order": "none"}, "notes_on_the_results": {"notes": ["VASP then ran DD-RSH-CAM on two of the defect's structures and on the perfect cell, with the atoms held. Those are the states that were stable in r²SCAN or might become so, with any other spin that lay lowest in PBEsol but that neither of the two could hold, and the hybrid hasn't tested any other charge. The valence-band top is the perfect cell's highest level, moved by r²SCAN's step from its k-point to the true top, and the gap of 5.9 eV is DD-RSH-CAM's by our DFT code. DD-RSH-CAM's share of exact exchange falls from 100% at short range to 24% at long range, which is the inverse of the crystal's electronic permittivity, and is half way between at 0.3 Å.", "As the Fermi level rises through the gap, the defect's charge goes from +1 to 0. (+1/0) is shallow: no deeper state of its electron was found, and a hydrogen-like model with a calculated band mass of 0.88 free-electron masses binds it by roughly 0.029 eV. No negative state was found to be stable in the gap.", "Counting from the valence-band top, the study from r²SCAN's energies, in HSE06's gap of 4.5 eV, has (+1/0) shallow, about 0.029 eV from the conduction-band bottom by a hydrogen-like model.", "At a charge of +1, it has 6 O at 2.07 to 2.36 Å, where Ca had 6 O at 2.28 to 2.47 Å.", "In DD-RSH-CAM some of the charge is in a band at a charge of 0, so that state is left out.", "Where Sc has a partly filled d or f shell, its levels are less sure, since its structures and spins come from semilocal functionals, and a hybrid too can misplace such a shell. At a charge of −1 the extra electrons spread widely from each of the search's usual starting structures that settled in PBEsol, whose conduction band lies too low. So four distorted starting structures were relaxed again at a k-point where that band lies 0.37 eV higher. None gave a settled structure with those electrons localised in the gap. A DX centre isn't ruled out.", "These further numbers aren't settled. A state at a charge of 0 isn't counted, since some of the charge is in a band. If it is counted, then by DD-RSH-CAM's own states, at +1 and 0, (+1/0) lies 0.22 eV below the conduction-band bottom. The energy of so spread an electron depends on the cell. At its one k-point, the perfect crystal's lowest empty level lies 0.30 eV above the conduction-band bottom, and the electron gains up to 0.40 eV by exchange with itself.", "A shallow level's depth isn't the hybrid's own, since the model takes its mass and permittivity from the study in r²SCAN. In our tests on nine oxides of Zn, Cd or main-group metals, DD-RSH-CAM's gap was always wider than the measured one, by 0.7 eV on average. So this gap may be too wide, and levels may lie nearer one edge or both than is given.", "The remaining notes are on the crystal's structure and ground state.", "The crystal lies 16 meV per atom above another structure of this formula, a measured one (COD 1528585) in space group Pnma."], "on_the_method": {"known_error": "This sort of defect wasn't checked systematically, but donors' levels deeper than 0.1 eV were 0.4 eV from measured ones on average, and anion vacancies' 0.2 eV."}}, "run_times": {"this_property": ["Our DFT code, r²SCAN DFPT permittivity and Born charges with their ground state (14 atoms, 80 k-points, further k-points of its own for the field's response): 12 s on 16 vCPUs (AMD EPYC).", "Our DFT code, RPA@r²SCAN dielectric matrix at one q-point with its ground state (14 atoms, 5 k-points, 691 empty bands, 150 eV screening cutoff): 11 s on 16 vCPUs (AMD EPYC).", "Our DFT code, DD-RSH-CAM single point (14 atoms, 48 k-points): 46 s on 16 vCPUs (AMD EPYC).", "Our DFT code, r²SCAN single point (14 atoms, 80 k-points): 13 s on 4 vCPUs (AMD EPYC).", "Our DFT code, HSE06 single point (14 atoms, 48 k-points): 42 s on 16 vCPUs (AMD EPYC).", "Our DFT code, r²SCAN single point with band energies (14 atoms, 108 k-points, bands at 4 k-points): 12 s on 4 vCPUs (AMD EPYC).", "Our DFT code, r²SCAN DFPT Γ-point phonons, permittivity and Born charges with their ground state (14 atoms, 80 k-points, further k-points of its own for the field's response): 26 s on 16 vCPUs (AMD EPYC).", "pydefect, finite-size charge corrections, 14 runs: 2 to 3 s each on 4 vCPUs (AMD EPYC), summing to 36 s.", "Its runs, timed or not, include those on the perfect crystal, and the semilocal search for the defect's structures."]}}